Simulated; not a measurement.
{"formula": "Ca2FePt3Ge4", "space_group": "P-4m2", "property": "electric field gradients and quadrupole couplings", "method": {"name": "r²SCAN", "program": "dft", "known_error": "These runs use the DFT code's usual PAW data, as the ground state did."}, "notes": ["The gradients are for atoms at rest. Vzz is the tensor's principal value of largest size. A coupling is the size of eQVzz/h, for the isotope's tabulated quadrupole moment Q (Stone, IAEA, INDC(NDS)-0833, 2021). A site's number counts its element's sites in the structure's order.", "Spin–orbit coupling is left out, which can move the gradients at and beside Pt. In our tests it moved some heavy elements' by next to nothing, and Bi's in Bi₂Se₃ by over half.", "The gradients are those of the magnetic state, whose order, uneven filling of the orbitals or slight distortion can give a site a gradient or an asymmetry that the structure's symmetry forbids. Where it makes a site's atoms differ, the largest is given. An NQR line leaves out the hyperfine field of that order, which would split it.", "The remaining notes are on the crystal's structure and ground state.", "r²SCAN puts the magnetic metals Cr, Fe and Co too low in energy beside many of their compounds, so one that has been made can seem unstable, most of all where that element is among its competing phases.", "r²SCAN can give a metal moments that are too large, or that the real one lacks, and can choose the wrong order."], "caution": "Some of these results are doubtful; see the notes after them.", "structure": {"cell": {"a": 4.214, "c": 10.408}, "sites": [["Ca", "2g", 0, 0.5, 0.2478], ["Fe", "1a", 0, 0, 0], ["Pt", "1b", 0.5, 0.5, 0], ["Pt", "2g", 0, 0.5, 0.63], ["Ge", "1c", 0.5, 0.5, 0.5], ["Ge", "1d", 0, 0, 0.5], ["Ge", "2g", 0, 0.5, 0.8702]], "relaxed_in": "r²SCAN", "starting_structure": "a calculated one from the Alexandria database"}, "values": {"sites": {"Ca": {"Vzz_1e21_V_per_m2": 0.9, "asymmetry": 0.02, "isotope": "43Ca", "quadrupole_coupling_size_MHz": 0.887, "highest_NQR_line_MHz": 0.19}, "Fe": {"Vzz_1e21_V_per_m2": -0.87, "asymmetry": 0.0}, "Pt1": {"Vzz_1e21_V_per_m2": 7.71, "asymmetry": 0.0, "Vzz_axis": "along c"}, "Pt2": {"Vzz_1e21_V_per_m2": -8.67, "asymmetry": 0.02, "Vzz_axis": "along c (towards a neighbouring Ge)"}, "Ge1": {"Vzz_1e21_V_per_m2": -7.05, "asymmetry": 0.0, "isotope": "73Ge", "quadrupole_coupling_size_MHz": 33.4, "highest_NQR_line_MHz": 5.57}, "Ge2": {"Vzz_1e21_V_per_m2": -7.94, "asymmetry": 0.0, "isotope": "73Ge", "quadrupole_coupling_size_MHz": 37.6, "highest_NQR_line_MHz": 6.27}, "Ge3": {"Vzz_1e21_V_per_m2": -3.39, "asymmetry": 0.79, "isotope": "73Ge", "quadrupole_coupling_size_MHz": 16.1, "highest_NQR_line_MHz": 2.54}}}, "ground_state": {"method": "r²SCAN", "program": "dft", "energy_above_hull_meV_per_atom": 38, "magnetic_order": "antiferromagnetic"}, "notes_on_the_results": {"notes": ["By Löwdin's projections in the DFT code, Pt1's d orbitals hold 9.01 electrons, and dxy + dx²−y² − (dxz + dyz)/2 − dz² is −0.06, with z along the axis of Vzz; Pt2's d orbitals hold 8.99 electrons, and dxy + dx²−y² − (dxz + dyz)/2 − dz² is −0.05, with z along the axis of Vzz. These counts move charge from anions to cations, so they compare only between sites with like neighbours, and to about 0.03 electron. A positive imbalance makes Vzz more positive, but uneven p orbitals, which aren't counted, often outweigh it.", "The gradient at Pt1 and Pt2 is what is left of large parts that cancel.", "At Ca, Fe, Ge1, Ge2 and Ge3, a coarser mesh of k-points may change the gradient by up to a quarter, or by 0.04 × 10²¹ V/m² where it is small.", "We haven't compared a gradient at Pt1 and Pt2 with measurement, so the known error doesn't cover it."]}, "run_times": {"this_property": ["r²SCAN single point with electric field gradients (20 atoms, 486 k-points, spin-polarised): 91 s on 16 vCPUs (Intel Xeon).", "r²SCAN single point with electric field gradients on a coarser k-mesh as a check (20 atoms, 294 k-points, spin-polarised): 70 s on 16 vCPUs (Intel Xeon).", "r²SCAN single point (20 atoms, 288 k-points, spin-polarised): 1.8 min on 16 vCPUs (AMD EPYC).", "Together these used 72 vCPU-minutes."]}}